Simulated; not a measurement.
{"formula": "Na3NpS4", "space_group": "P2/c", "property": "altermagnetism and spin splitting", "method": {"name": "r²SCAN", "program": "dft", "known_error": "Its classing of a given order agreed with a second analysis for all 137 antiferromagnets in our tests, so it is as sure as the calculated order and structure."}, "notes": ["The values leave out spin–orbit coupling.", "The remaining notes are on the crystal's structure and ground state.", "A partly filled 5f shell has several states in r²SCAN, and a calculation can end in one that is up to 0.1 eV per atom above the lowest, with another gap and another ranking of the magnetic orders.", "The moments on neptunium are the spins alone, without the orbital moment, which opposes the spin and is usually as large or larger. The real moments on neptunium, and their order, may be quite different, or they may vanish.", "r²SCAN puts the filled 5f levels of neptunium too high and the empty ones too low, so the real gap may be much wider than r²SCAN's.", "With spin–orbit coupling a gap in r²SCAN is usually too narrow, so it needn't be nearer the real one than the gap without.", "r²SCAN can choose the wrong magnetic order, or give one to a crystal that really has none."], "caution": "The crystal's structure or ground state is in some doubt; see the notes after the results.", "structure": {"cell": {"a": 6.975, "b": 8.046, "c": 6.875, "beta": 110.12}, "sites": [["Na", "2e", 0, 0.1112, 0.25], ["Na", "2e", 0, 0.6288, 0.25], ["Na", "2f", 0.5, 0.8805, 0.25], ["Np", "2f", 0.5, 0.3664, 0.25], ["S", "4g", 0.2622, 0.1471, 0.0248], ["S", "4g", 0.2831, 0.3931, 0.4986]], "relaxed_in": "r²SCAN", "starting_structure": "a calculated one from the Alexandria database"}, "values": {"is_altermagnet": false, "largest_spin_moment_within_a_sphere_μB": 2.39}, "ground_state": {"method": "r²SCAN", "program": "dft", "energy_above_hull_meV_per_atom": 34, "magnetic_order": "antiferromagnetic"}, "notes_on_the_results": {"notes": ["In the calculated order, spins are parallel out to 6.87 Å, and opposed in all of the Np–Np pairs at 6.97 Å and in all at 7.93 Å. The real crystal's pattern can be another.", "It isn't an altermagnet, since a translation takes one spin's atoms to the other's, which makes the two spins' bands the same at every k-point. None of the orders that were searched is one.", "The remaining notes are on the crystal's structure and ground state.", "The ground state's band edges weren't searched for again with spin–orbit coupling, so its gap with that may be too wide."]}}